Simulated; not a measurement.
{"formula": "Pr2Ni2Sn", "space_group": "Immm", "property": "surface energy and work function", "of": {"face": "(1 0 1)", "termination": "half a plane of Sn, with Pr at 0.79 Å beneath it as cut"}, "method": {"name": "r²SCAN on a slab", "program": "our DFT code", "known_error": "In our r²SCAN tests, work functions were 0.2 eV too low on average and up to 0.7 (37 faces of 16 crystals), and five elements' mean surface energies within 21% of measurement; compounds' are untested."}, "notes": ["The slab has no spin, so any moment that Ni would take up at the face is left out.", "The surface stress is rough: in our test on one face of a metal, it went from 0.8 to 1.9 N/m with the mesh and the thickness.", "The cut leaves half of one plane on each side, and a face that ends in a whole plane can have very different values.", "The slab is bare and stoichiometric. A learned potential (PET-OMat) chose its cut and starting positions, from which r²SCAN relaxed it. A reconstruction may have been missed, and no other thickness was tried.", "The values leave out spin–orbit coupling.", "The remaining notes are on the crystal's structure and ground state.", "Pr is calculated as trivalent, with its 4f electrons held in the core, so their moment and levels are left out. Its PAW file is pslibrary's, regenerated with an added f projector that was set by agreement with VASP.", "The ground state's values with spin–orbit coupling are our DFT code's without it, plus the changes that VASP finds in r²SCAN, since our DFT code can't add it with our PAW files that hold 4f electrons in the core."], "values": {"surface_energy_J_per_m2": 1.25, "work_function_eV": 3.35, "tensile_surface_stress_averaged_over_directions_N_per_m": 1.5, "outer_atoms_move_out_from_slab_middle_A": {"Sn": -0.16}}, "structure": {"cell": {"a": 4.351, "b": 5.735, "c": 8.731}, "sites": [["Pr", "4i", 0, 0, 0.2983], ["Ni", "4g", 0, 0.2895, 0], ["Sn", "2b", 0, 0.5, 0.5]], "relaxed_in": "r²SCAN", "starting_structure": "a calculated one from the Materials Project", "slab": {"atoms": 40, "thickness_A": 15.6, "surface_cell": {"a": 5.74, "b": 9.75, "gamma": 90.0}}}, "ground_state": {"method": "r²SCAN", "program": "our DFT code", "energy_above_hull_meV_per_atom": 48, "magnetic_order_without_4f_moments": "none"}, "notes_on_the_results": {"notes": ["The cut breaks 14.3 Pr–Ni (3.05 Å), 14.3 Pr–Sn (3.37 to 3.39 Å), 10.7 Pr–Pr (3.52 to 3.70 Å) and 7.2 Ni–Sn (2.74 Å) bonds per nm², for the two new faces together.", "Another cut of this face gives 1.29 J/m², as the mean of its two sides.", "Another cut of this face gives 1.15 J/m²."]}, "run_times": {"this_property": ["The learned potential PET-OMat, first guess at the structure, which DFT may not use (5 atoms): 9 s on 4 vCPUs (Intel Xeon).", "The learned potential PET-OMat, screening and relaxations of candidate slabs, 4 runs (at most 112 atoms): from 26 s (1 face) to 85 s (12 faces) on 16 vCPUs, summing to 2.9 min.", "Our DFT code, r²SCAN relaxation in a fixed cell, 6 runs (cell with vacuum): from 24 s (15 atoms, 81 k-points, 5 steps) to 67 s (30 atoms, 35 k-points, 5 steps) on 16 vCPUs (AMD EPYC), summing to 4.6 min.", "Our DFT code, r²SCAN single point, 9 runs: from 14 s (15 atoms, 169 k-points, cell with vacuum) to 91 s (40 atoms, 60 k-points, cell with vacuum) on 16 vCPUs (AMD EPYC), summing to 6.5 min.", "Our DFT code, r²SCAN single point, 2 runs (5 atoms): 36 s (1,700 k-points) and 72 s (1,950 k-points) on 4 vCPUs (AMD EPYC).", "Together these used 3.9 vCPU-hours.", "These runs were for 6 cuts of its faces together."]}}